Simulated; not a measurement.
{"formula": "Sr3P4", "space_group": "Fdd2", "property": "spontaneous polarisation and its reversal", "method": {"name": "r²SCAN+rVV10, with a search for a non-polar structure from which the Berry phase could be followed, at 0 K", "program": "The DFT code, with our own scripts for that search"}, "notes": ["The reference was relaxed with its symmetry held, and is given with its own axes, origin and order of sites."], "caution": "Some of these results are doubtful; see the notes after them.", "values": {"spontaneous_polarisation_μC_per_cm2": null, "switching_barrier_upper_bound_meV_per_atom": null, "polar_well_depth_upper_bound_meV_per_atom": null, "ideal_switching_field_upper_bound_MV_per_cm": null, "reference_energy_above_the_crystal_meV_per_atom": 268, "reference_structure": {"space_group": "C2/c", "cell": {"a": 5.628, "b": 14.929, "c": 8.834, "beta": 103.57}, "sites": [["Sr", "4e", 0, 0.6232, 0.25], ["Sr", "8f", 0.1873, 0.1299, 0.5937], ["P", "4c", 0.25, 0.25, 0], ["P", "4e", 0, 0.2139, 0.25], ["P", "8f", 0.1598, 0.4658, 0.0656]]}}, "structure": {"cell": {"a": 14.26, "b": 17.33, "c": 5.832}, "sites": [["Sr", "8a", 0, 0, 0], ["Sr", "16b", 0.0021, 0.1684, 0.5048], ["P", "16b", 0.0808, 0.4988, 1.0019], ["P", "16b", 0.0915, 0.1726, 0.9947]], "relaxed_in": "r²SCAN+rVV10", "starting_structure": "a measured one from the Crystallography Open Database"}, "ground_state": {"method": "r²SCAN+rVV10", "program": "dft", "energy_above_hull_meV_per_atom": 0, "magnetic_order": "none"}, "notes_on_the_results": {"notes": ["No polarisation or barrier is given. The reference is a non-polar structure halfway to the reversed crystal, but it has no gap, or one under 0.15 eV, in r²SCAN+rVV10 (whose gaps are usually too narrow). Routes that move the atoms far, as a large turn of a group does, or that shear the cell much, as sliding layers do, aren't tried.", "With no path to it, a reference this high says little of how firmly the crystal is polar, and no depth is given for the polar well.", "The remaining notes are on the crystal's structure and ground state.", "At its size, the gap in r²SCAN+rVV10 is typically 20 to 40% too narrow, by our tests, and can be under half the real one."], "on_the_method": {"known_error": "In our tests on eight crystals a second program repeated the reference's energy within about 4 meV per atom, but those references all had sound paths to their crystals, and lay less than 200 meV per atom above them."}}, "run_times": {"this_property": ["r²SCAN+rVV10 relaxation, 2 runs (14 atoms, 8 steps): 2.3 min (120 k-points) and 3.0 min (24 k-points) on 16 vCPUs (AMD EPYC).", "r²SCAN+rVV10 single point (14 atoms, 288 k-points): 12 s on 16 vCPUs (AMD EPYC).", "Together these used 87 vCPU-minutes."]}}